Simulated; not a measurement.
{"formula": "La2MgIr2", "space_group": "Immm", "property": "electric field gradients and quadrupole couplings", "method": {"name": "r²SCAN", "program": "dft", "known_error": "These runs use's own PAW data, which differ from the ground state's."}, "notes": ["The gradients are for atoms at rest. Vzz is the tensor's principal value of largest size. A coupling is the size of eQVzz/h, for the isotope's tabulated quadrupole moment Q (Stone, IAEA, INDC(NDS)-0833, 2021).", "Spin–orbit coupling is left out, which can move the gradients at and beside Ir. In our tests it moved some heavy elements' by next to nothing, and Bi's in Bi₂Se₃ by over half."], "caution": "Some of these results are doubtful; see the notes after them.", "values": {"sites": {"La": {"Vzz_1e21_V_per_m2": 6.88, "asymmetry": 0.71, "isotope": "139La", "quadrupole_coupling_size_MHz": 34.3, "highest_NQR_line_MHz": 6.96}, "Mg": {"Vzz_1e21_V_per_m2": 3.59, "asymmetry": 0.49, "isotope": "25Mg", "quadrupole_coupling_size_MHz": 17.3, "highest_NQR_line_MHz": 4.97}, "Ir": {"Vzz_1e21_V_per_m2": -27.6, "asymmetry": 0.78, "Vzz_axis": "along b (towards a neighbouring Ir)", "isotope": "191Ir", "quadrupole_coupling_size_MHz": 544, "highest_NQR_line_MHz": 298}}}, "structure": {"cell": {"a": 4.357, "b": 6.084, "c": 8.691}, "sites": [["La", "4i", 0, 0, 0.3019], ["Mg", "2b", 0, 0.5, 0.5], ["Ir", "4g", 0, 0.2638, 0]], "relaxed_in": "r²SCAN", "starting_structure": "a calculated one from the Alexandria database"}, "ground_state": {"method": "r²SCAN", "program": "dft", "energy_above_hull_meV_per_atom": 39, "magnetic_order": "none"}, "notes_on_the_results": {"notes": ["By Löwdin's projections in the DFT code, Ir's d orbitals hold 8.24 electrons, and dxy + dx²−y² − (dxz + dyz)/2 − dz² is +0.11, with z along the axis of Vzz. These counts move charge from anions to cations, so they compare only between sites with like neighbours, and to about 0.03 electron. A positive imbalance makes Vzz more positive, but uneven p orbitals, which aren't counted, often outweigh it.", "The gradient at Ir is less sure than the known error says.", "At La and Mg, a coarser mesh of k-points may change the gradient by up to a quarter, or by 0.04 × 10²¹ V/m² where it is small.", "The remaining notes are on the crystal's structure and ground state.", "Another structure of this formula, one from Alexandria in space group C2/c, lies 10 meV per atom below the crystal."]}, "run_times": {"this_property": ["r²SCAN single point with electric field gradients (5 atoms, 3,600 k-points): 2.4 min on 4 vCPUs (Intel Xeon).", "r²SCAN single point with electric field gradients on a coarser k-mesh as a check (5 atoms, 1,728 k-points): 44 s on 4 vCPUs (Intel Xeon).", "r²SCAN single point (5 atoms, 768 k-points): 46 s on 4 vCPUs (Intel Xeon).", "Together these used 15 vCPU-minutes."]}}